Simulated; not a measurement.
{"formula": "NiPS4", "space_group": "P-1", "property": "relaxed structure and formation energy", "method": {"name": "r²SCAN+rVV10", "program": "dft", "known_error": "On crystals of molecules or chains in our tests, it missed measured formation enthalpies by 0.07 eV per atom and volumes by 3% on average. Its competing phases and elements may have used any of our builds. Put on one zero, their energies agreed within 0.13 meV per atom in nine of ten, but about one magnetic run in fifty ended in another state."}, "notes": ["A learned potential took the relaxation's first steps, and DFT finished it. No distortion of lower symmetry was looked for, except any that an order of spins or orbitals brings, so the crystal may be unstable against one.", "The hull is built from a list of measured and predicted phases of these elements, in the same method. Most of those were relaxed by a learned potential and then loosely by DFT, which in a few left the potential's cell as it was.", "In our tests the cohesive energies of 22 transition metals missed by 0.4 eV per atom on average, and a compound carries its elements' errors in proportion.", "A label such as Ni1 counts that element's sites, in the structure's order.", "Our list of phases has no other structure of this formula, so none was compared.", "Its gap is called direct or indirect in the zone of the magnetic cell, which is twice as large as the crystal's primitive cell and folds its bands.", "r²SCAN's large moments can open a gap in a chalcogenide or pnictide of Fe, Co or Ni that is really a metal, as FeSe is, though a real gap may also be over twice as wide.", "r²SCAN+rVV10 can choose the wrong magnetic order, or give one to a crystal that really has none."], "values": {"formation_energy_eV_per_atom": -0.243, "energy_above_hull_meV_per_atom": 115, "cohesive_energy_eV_per_atom": 3.7, "band_gap_eV": 0.34, "gap_is_direct": false, "least_direct_gap_eV": 0.47, "density_g_per_cm3": 2.5, "volume_Å3_per_atom": 24.12, "magnetic_order": "antiferromagnetic", "kind_of_order_is_decided_in_this_method": true, "net_moment_μB_per_formula_unit": 0.0, "dimensions_of_bonding": 1, "is_polar": false, "nearest_neighbours_Å": {"P–S": 2.03, "Ni–S": 2.16}, "neighbours": {"Ni1 and Ni2": "4 S at 2.16 to 2.22 Å [NiS₄ square]", "P": "4 S (2 at 2.03, 1 at 2.05 and 1 at 2.06 Å)", "S1, S2, S3 and S4": "1 P at 2.03 to 2.06 Å and 1 Ni at 2.16 to 2.22 Å (P–S–Ni 87 to 88°)"}, "lowest_mixture_of_other_formulas": [{"formula": "NiPS3", "space_group": "C2/m", "share_of_atoms": 0.5, "formation_energy_eV_per_atom": -0.428, "structure_is_from": "the Materials Project"}, {"formula": "P2S7", "space_group": "P-1", "share_of_atoms": 0.3, "formation_energy_eV_per_atom": -0.174, "structure_is_from": "the Materials Project"}, {"formula": "NiS2", "space_group": "Pa-3", "share_of_atoms": 0.2, "formation_energy_eV_per_atom": -0.46, "structure_is_from": "the Materials Project"}], "energy_above_that_mixture_meV_per_atom": 115}, "structure": {"cell": {"a": 5.704, "b": 6.808, "c": 7.842, "alpha": 77.55, "beta": 84.3, "gamma": 77.12}, "sites": [["Ni", "1a", 0, 0, 0], ["Ni", "1h", 0.5, 0.5, 0.5], ["P", "2i", 0.2427, 0.7603, 0.7414], ["S", "2i", 0.0698, 0.2481, 0.1064], ["S", "2i", 0.2142, 0.782, 0.482], ["S", "2i", 0.3251, 1.0005, 0.8202], ["S", "2i", 0.4974, 0.4905, 0.7782]], "relaxed_in": "r²SCAN+rVV10", "before_relaxation": {"source": "a calculated one from the Alexandria database", "space_group": "P-1", "cell": {"a": 6.361, "b": 7.14, "c": 8.375, "alpha": 83.88, "beta": 82.27, "gamma": 76.26}, "sites": [["Ni", "1a", 0, 0, 0], ["Ni", "1h", 0.5, 0.5, 0.5], ["P", "2i", 0.2432, 0.7543, 0.7452], ["S", "2i", 0.0525, 0.2402, 0.1221], ["S", "2i", 0.2489, 0.772, 0.4994], ["S", "2i", 0.3079, 0.9837, 0.8411], ["S", "2i", 0.4714, 0.499, 0.7643]]}}, "notes_on_the_results": {"notes": ["Through its 4 S, each Ni shares edges with 2 P. Through its 4 S, P shares edges with 2 Ni.", "The strongest bonds, judged by their lengths, form chains, and the shortest contact between those is S–S at 3.43 Å.", "The formation energy is relative to ferromagnetic fcc Ni, black P (measured enthalpies usually start from red P or else from white P, which lies higher) and orthorhombic S₈."]}, "run_times": {"relaxation_and_ground_state": ["The learned potential PET-OMat, first guess at the structure, which DFT may not use (12 atoms): 9 s on 4 vCPUs (Intel Xeon).", "r²SCAN+rVV10 single point, 25 runs: from 8 s (12 atoms, 168 k-points, light settings) to 41 s (24 atoms, 72 k-points, spin-polarised, light settings) on 16 vCPUs (AMD EPYC), summing to 9.2 min.", "r²SCAN+rVV10 relaxation, 6 runs (spin-polarised): from 22 s (12 atoms, 140 k-points, 2 steps) to 2.2 min (24 atoms, 192 k-points, 7 steps) on 16 vCPUs, summing to 5.4 min.", "r²SCAN+rVV10 single point with band energies, 2 runs (24 atoms, 192 k-points, spin-polarised): 64 s (bands at 44 k-points) and 98 s (bands at 144 k-points) on 16 vCPUs (AMD EPYC).", "Together these used 4.6 vCPU-hours."]}}